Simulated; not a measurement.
{"formula": "BaGeOF4", "space_group": "Pbcm", "property": "band gap", "method": {"name": "HSE06, without phonons or spin–orbit coupling, but for the values that name the coupling", "program": "dft"}, "values": {"band_gap_eV": 6.28, "gap_type": "direct", "valence_top_at": "Γ", "conduction_bottom_at": "Γ", "least_direct_gap_eV": 6.28, "band_gap_with_spin_orbit_eV": 6.28}, "structure": {"cell": {"a": 5.304, "b": 13.34, "c": 5.34}, "sites": [["Ba", "4d", 0.2362, 0.1008, 0.25], ["Ge", "4d", 0.1994, 0.8234, 0.25], ["O", "4c", 0.941, 0.25, 0], ["F", "4d", 0.0809, 0.4093, 0.25], ["F", "4d", 0.4902, 0.2689, 0.25], ["F", "8e", 0.321, 0.5837, 0.517]], "relaxed_in": "r²SCAN", "starting_structure": "a guess, made by putting other elements into another crystal's structure, and relaxing or resizing it with learned potentials"}, "ground_state": {"method": "r²SCAN", "program": "dft", "energy_above_hull_meV_per_atom": 0, "band_gap_eV": 5.06, "magnetic_order": "none"}, "notes_on_the_results": {"notes": ["Spin–orbit coupling doesn't change the gap in r²SCAN on this structure, and so is taken not to change HSE06's."], "on_the_method": {"known_error": "In our tests on 19 crystals other than halides to which it gave over 6 eV, HSE06 missed the measured gap, mostly an edge of absorption, by 0.65 eV on average, and was usually too narrow."}}, "run_times": {"this_property": ["HSE06 single point with band energies (28 atoms, 18 k-points, bands at 4 k-points): 20 s on 16 vCPUs (AMD EPYC).", "r²SCAN+SOC single point with band energies (28 atoms, 36 k-points, with a search for the band edges over many further k-points): 22 s on 16 vCPUs (AMD EPYC).", "Together these used 11 vCPU-minutes.", "Of these, the runs added for a study of the band edges with spin–orbit coupling (methods run: r²SCAN+SOC) used 5.9 vCPU-minutes.", "A calculation may also rest on runs that weren't added for it."]}}